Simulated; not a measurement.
{"formula": "HgCd3S4", "space_group": "P-43m", "property": "point defect", "of": {"defect": "Cd vacancy"}, "method": {"name": "HSE06 supercell at one k-point, with the atoms held where r²SCAN+rVV10 left them after a search in PBEsol, and corrected for its size", "program": "VASP 6.6.1, with our DFT code for the band gap and the permittivities, and pydefect 0.10.1 for the correction", "known_error": "This sort of defect wasn't checked systematically, but donors' levels deeper than 0.1 eV were 0.3 eV from measured ones on average, and anion vacancies' 0.5 eV."}, "notes": ["Charges from +4 to −2 were calculated, in a supercell of 48 atoms whose images lie 10.2 Å apart. There, at one mean-value k-point, away from Γ, VASP relaxed 40 defect structures with PBEsol, and then, with r²SCAN+rVV10, the best at each charge that the defect held. A relaxation stops, often at its first step in the second functional, once it is predicted to gain under 4 meV more in the first or 8 meV in the second, and that gain is counted. One that runs out of steps may have up to 50 meV left. The size correction (after Kumagai and Oba) uses a static permittivity of 11.4.", "VASP then ran HSE06 on six of the defect's structures and on the perfect cell, with the atoms held. Those are the states that were stable in r²SCAN or might become so, and the hybrid hasn't tested any other charge. The valence-band top is the perfect cell's highest level, moved by r²SCAN's step from its k-point to the true top, and the gap of 1.7 eV is HSE06's by our DFT code. These values leave out spin–orbit coupling, which hardly changes the ground state's gap.", "At a charge of 0 or above, the vacancy's holes can bond the anions around it in many ways. So further starting structures brought those anions together, or moved one towards the empty site. The most promising new structures, if any, were also relaxed in r²SCAN+rVV10, and count where it finds them clearly lower. A still lower one isn't ruled out.", "Only the nearest neighbours are listed, so longer bonds may be left out.", "The remaining notes are on the crystal's structure and ground state.", "Without spin–orbit coupling, a narrow gap in r²SCAN+rVV10 of a compound of Sb, Te, Hg or Tl can be too wide as well as too narrow."], "structure": {"cell": {"a": 5.861}, "sites": [["Hg", "1a", 0, 0, 0], ["Cd", "3c", 0, 0.5, 0.5], ["S", "4e", 0.2518, 0.2518, 0.2518]], "relaxed_in": "r²SCAN+rVV10", "starting_structure": "a calculated one from the Alexandria database"}, "values": {"host_band_gap_eV": 1.66, "stable_charges": [4, 2, 0, -2], "further_charges_may_be_stable": true, "transition_levels": [{"charges": "+4/+2", "above_valence_band_eV": 0.36, "below_conduction_band_eV": 1.3}, {"charges": "+2/0", "above_valence_band_eV": 0.67, "below_conduction_band_eV": 0.99}, {"charges": "0/-2", "above_valence_band_eV": 1.04, "below_conduction_band_eV": 0.62}]}, "ground_state": {"method": "r²SCAN+rVV10", "program": "our DFT code", "energy_above_hull_meV_per_atom": 15, "magnetic_order": "none"}, "notes_on_the_results": {"notes": ["As the Fermi level rises through the gap, the defect's charge goes from +4 to +2, then 0, then −2. (+4/+2) lies 0.36 eV above the valence-band top and 1.30 eV below the conduction-band bottom. It takes more than one electron at once, and there the charge +3 lies at most 0.36 eV higher (which is what a free hole adds to the charge of +2), so the size of any negative U isn't known. (+2/0) lies 0.67 eV above the valence-band top and 0.99 eV below the conduction-band bottom. It takes more than one electron at once, and there the charge +1 lies at most 0.67 eV higher (which is what a free hole adds to the charge of 0), so the size of any negative U isn't known. (0/−2) lies 1.04 eV above the valence-band top and 0.62 eV below the conduction-band bottom. It takes more than one electron at once (negative U), and there the charge −1 lies 0.45 eV higher.", "Counting from the valence-band top, the study from r²SCAN+rVV10's energies, in the same gap, has (+4/+2) at 0.17 eV; (+2/0) at 0.51 eV; (0/−2) at 0.87 eV.", "At a charge of −2, its 4 nearest S (at first 2.53 Å away) move about 0.25 Å inwards. At a charge of 0, one S atom nearby moves 1.0 Å towards the site, and then has 1 S at 2.11 Å, while one other S atom moves 1.0 Å towards the site. At a charge of +2, one S atom nearby moves 2.3 Å, into the empty site, and then has 2 S at 2.09 Å. At a charge of +4, one S atom nearby moves 2.3 Å, into the empty site, and then has 2 S at 1.98 to 2.12 Å, while one other S atom moves 2.0 Å towards the site, and 4 atoms have between them formed 3 S–S bonds of 1.98 to 2.12 Å."]}, "run_times": {"this_property": ["Our DFT code, r²SCAN single point, 2 runs (8 atoms): 5 s (54 k-points) and 10 s (256 k-points) on 4 vCPUs (AMD EPYC).", "Our DFT code, r²SCAN single point with band energies, 3 runs (8 atoms): from 6 s (5×5×5 k-mesh, bands at 4 k-points) to 8 s (54 k-points, bands at 19 k-points) on 4 vCPUs (AMD EPYC), summing to 21 s.", "Our DFT code, HSE06 single point (8 atoms, 5×5×5 k-mesh): 24 s on 16 vCPUs (AMD EPYC).", "Our DFT code, r²SCAN DFPT Γ-point phonons, permittivity and Born charges with their ground state (8 atoms, 108 k-points, 500-point k-mesh for the density and further k-points of its own for the field's response): 48 s on 16 vCPUs (AMD EPYC).", "pydefect, finite-size charge corrections, 54 runs: 2 to 4 s each on 4 vCPUs, summing to 2.1 min.", "Its runs, timed or not, include those on the perfect crystal, and the semilocal search for the defect's structures."]}}